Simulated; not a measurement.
{"formula": "ZrNb4Ru5", "space_group": "P4/mmm", "property": "relaxed structure and formation energy", "method": {"name": "r²SCAN", "program": "dft", "known_error": "On alloys and other crystals with few anions or none in our tests, it missed measured formation enthalpies by 0.05 eV per atom and volumes by 1.5% on average. Its competing phases and elements may have used any of our builds. Put on one zero, their energies agreed within 0.13 meV per atom in nine of ten, but about one magnetic run in fifty ended in another state."}, "notes": ["A learned potential took the relaxation's first steps, and DFT finished it. No distortion of lower symmetry was looked for, except any that an order of spins or orbitals brings, so the crystal may be unstable against one.", "The hull is built from a list of measured and predicted phases of these elements, in the same method. Most of those were relaxed by a learned potential and then loosely by DFT, which in a few left the potential's cell as it was.", "In our tests the cohesive energies of 22 transition metals missed by 0.4 eV per atom on average, and a compound carries its elements' errors in proportion.", "The states at the Fermi level are averaged over about 0.1 eV.", "A label such as Nb1 counts that element's sites, in the structure's order.", "The formation energy is relative to ω-Zr (lower in r²SCAN than its usual form), bcc Nb and hcp Ru.", "Our list of phases has no other structure of this formula, so none was compared.", "The calculation leaves out spin–orbit coupling, which is strong on Ru, and can change or remove the moments, and with them the order and any gap."], "caution": "Some of these results are doubtful; see the notes after them.", "structure": {"cell": {"a": 3.212, "c": 15.607}, "sites": [["Zr", "1a", 0, 0, 0], ["Nb", "2g", 0, 0, 0.2051], ["Nb", "2g", 0, 0, 0.4016], ["Ru", "1d", 0.5, 0.5, 0.5], ["Ru", "2h", 0.5, 0.5, 0.1062], ["Ru", "2h", 0.5, 0.5, 0.3042]], "relaxed_in": "r²SCAN", "before_relaxation": {"source": "a calculated one from the Alexandria database", "space_group": "P4/mmm", "cell": {"a": 3.255, "c": 15.482}, "sites": [["Zr", "1a", 0, 0, 0], ["Nb", "2g", 0, 0, 0.2065], ["Nb", "2g", 0, 0, 0.4021], ["Ru", "1d", 0.5, 0.5, 0.5], ["Ru", "2h", 0.5, 0.5, 0.1067], ["Ru", "2h", 0.5, 0.5, 0.3048]]}}, "values": {"formation_energy_eV_per_atom": -0.309, "energy_above_hull_meV_per_atom": 82, "cohesive_energy_eV_per_atom": 6.6, "band_gap_eV": 0.0, "states_at_fermi_level_per_eV_per_atom": 1.02, "unenhanced_sommerfeld_coefficient_mJ_per_K2_per_mol_of_atoms": 2.41, "density_g_per_cm3": 9.98, "volume_Å3_per_atom": 16.1, "magnetic_order": "ferromagnetic", "kind_of_order_is_decided_in_this_method": false, "net_moment_μB_per_formula_unit": 1.79, "dimensions_of_bonding": 3, "is_polar": false, "nearest_neighbours_Å": {"Nb–Ru": 2.73, "Zr–Ru": 2.81}, "neighbours": {"Zr": "8 Ru at 2.81 Å, 2 Nb at 3.20 Å and 4 Zr at 3.21 Å", "Nb1": "8 Ru at 2.75 Å, 5 Nb (1 at 3.07 and 4 at 3.21 Å) and 1 Zr at 3.20 Å", "Nb2": "8 Ru (4 at 2.73 and 4 at 2.74 Å) and 6 Nb (2 at 3.07 and 4 at 3.21 Å)", "Ru1": "8 Nb at 2.74 Å and 6 Ru (2 at 3.06 and 4 at 3.21 Å)", "Ru2": "4 Nb at 2.75 Å, 4 Zr at 2.81 Å and 5 Ru (1 at 3.09 and 4 at 3.21 Å)", "Ru3": "8 Nb (4 at 2.73 and 4 at 2.75 Å) and 6 Ru (1 at 3.06, 1 at 3.09 and 4 at 3.21 Å)"}, "lowest_mixture_of_other_formulas": [{"formula": "NbRu", "space_group": "Immm", "share_of_atoms": 0.8, "formation_energy_eV_per_atom": -0.309, "structure_is_by_analogy": true}, {"formula": "ZrRu", "space_group": "Pm-3m", "share_of_atoms": 0.2, "formation_energy_eV_per_atom": -0.72, "structure_is_from": "the Materials Project"}], "energy_above_that_mixture_meV_per_atom": 82}, "notes_on_the_results": {"notes": ["The magnetic order is undecided, since the lowest states are too close to rank with confidence. DFT often gives a metal weak moments that the real one lacks, so this one's may not be real."]}, "run_times": {"relaxation_and_ground_state": ["The learned potential PET-MAD, first guess at the structure, which DFT may not use (10 atoms): 9 s on 4 vCPUs (AMD EPYC).", "r²SCAN single point, 12 runs (10 atoms): from 10 s (50 k-points, spin-polarised) to 63 s (256 k-points, spin-polarised, light settings) on 4 vCPUs, summing to 6.3 min.", "r²SCAN single point, 12 runs (spin-polarised): from 12 s (10 atoms, 576 k-points) to 47 s (20 atoms, 128 k-points, light settings) on 16 vCPUs, summing to 4.5 min.", "r²SCAN relaxation, 3 runs (spin-polarised): from 18 s (10 atoms, 576 k-points, 4 steps) to 70 s (20 atoms, 288 k-points, 4 steps) on 16 vCPUs (AMD EPYC), summing to 1.9 min.", "r²SCAN single point, 11 runs (20 atoms, 128 k-points, spin-polarised, light settings): 32 s to 3.2 min each on 16 vCPUs (AMD EPYC), summing to 14 min.", "r²SCAN single point with band energies (10 atoms, 576 k-points, bands at 145 k-points, spin-polarised): 20 s on 16 vCPUs (AMD EPYC).", "Together these used 5.9 vCPU-hours."]}}